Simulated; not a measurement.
{"formula": "Mn5Co6Ga", "space_group": "Cmmm", "property": "electric field gradients and quadrupole couplings", "method": {"name": "r²SCAN", "program": "dft", "known_error": "In our tests on 74 crystals, none a known magnet or with a U, 83 quadrupole couplings lay typically 10% from the measured ones, but small ones can be far off, and in four salts with nearly degenerate d orbitals Fe's Mössbauer splittings were mostly 1.6 to 3 times too large."}, "notes": ["The gradients are for atoms at rest. Vzz is the tensor's principal value of largest size. A coupling is the size of eQVzz/h, for the isotope's tabulated quadrupole moment Q (Stone, IAEA, INDC(NDS)-0833, 2021). A site's number counts its element's sites in the structure's order.", "The gradients are those of the magnetic state, whose order, uneven filling of the orbitals or slight distortion can give a site a gradient or an asymmetry that the structure's symmetry forbids. Where it makes a site's atoms differ, the largest is given. An NQR line leaves out the hyperfine field of that order, which would split it.", "The remaining notes are on the crystal's structure and ground state.", "r²SCAN puts the magnetic metals Cr, Fe and Co too low in energy beside many of their compounds, so one that has been made can seem unstable, most of all where that element is among its competing phases.", "r²SCAN can give a metal moments that are too large, or that the real one lacks, and can choose the wrong order.", "r²SCAN's large moments on Mn made several metals' volumes over 5% too large in our tests."], "caution": "Some of these results are doubtful; see the notes after them.", "values": {"sites": {"Mn1": {"Vzz_1e21_V_per_m2": 1.83, "asymmetry": 0.03, "isotope": "55Mn", "quadrupole_coupling_size_MHz": 14.6, "highest_NQR_line_MHz": 4.39}, "Mn2": {"Vzz_1e21_V_per_m2": -0.38, "asymmetry": 0.02, "isotope": "55Mn", "quadrupole_coupling_size_MHz": 3.03, "highest_NQR_line_MHz": 0.908}, "Mn3": {"Vzz_1e21_V_per_m2": -1.0, "asymmetry": 0.19, "isotope": "55Mn", "quadrupole_coupling_size_MHz": 8.0, "highest_NQR_line_MHz": 2.38}, "Co1": {"Vzz_1e21_V_per_m2": -1.3, "asymmetry": 0.52, "isotope": "59Co", "quadrupole_coupling_size_MHz": 13.2, "highest_NQR_line_MHz": 2.74}, "Co2": {"Vzz_1e21_V_per_m2": -0.38, "asymmetry": 0.8, "isotope": "59Co", "quadrupole_coupling_size_MHz": 3.82, "highest_NQR_line_MHz": 0.763}, "Ga": {"Vzz_1e21_V_per_m2": 0.27, "asymmetry": 0.7, "Vzz_axis": "along c", "isotope": "69Ga", "quadrupole_coupling_size_MHz": 1.11, "highest_NQR_line_MHz": 0.596}}}, "structure": {"cell": {"a": 4.006, "b": 12.036, "c": 5.69}, "sites": [["Mn", "2a", 0, 0, 0], ["Mn", "4i", 0, 0.333, 0], ["Mn", "4j", 0, 0.3352, 0.5], ["Co", "4l", 0, 0.5, 0.2423], ["Co", "8n", 0, 0.1683, 0.2476], ["Ga", "2d", 0, 0, 0.5]], "relaxed_in": "r²SCAN", "starting_structure": "a calculated one from the Alexandria database"}, "ground_state": {"method": "r²SCAN", "program": "dft", "energy_above_hull_meV_per_atom": 53, "magnetic_order": "ferromagnetic"}, "notes_on_the_results": {"notes": ["By Löwdin's projections, Ga's p orbital along the axis of Vzz holds 0.97 electrons, and the two across it 0.99 each on average. These counts move charge from anions to cations, so they compare only between sites with like neighbours, and to about 0.03 electron. In our tests an imbalance of under 0.2 electron followed the gradient poorly.", "At Mn1, Mn2, Mn3, Co1 and Co2, a coarser mesh of k-points may change the gradient by up to a quarter, or by 0.04 × 10²¹ V/m² where it is small.", "Where the asymmetry is near 1, Vzz's sign and axis say little."]}, "run_times": {"this_property": ["r²SCAN single point with electric field gradients, 2 runs (12 atoms, spin-polarised): 81 s (576 k-points) and 1.9 min (1,344 k-points) on 16 vCPUs.", "r²SCAN single point (12 atoms, 576 k-points, spin-polarised): 67 s on 16 vCPUs (AMD EPYC).", "Together these used 69 vCPU-minutes."]}}